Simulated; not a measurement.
{"material": "amorphous SiO₂/largely crystalline HfO₂ with an oxide layer of 75% Ce and 25% Dy", "family": "dipole layers between amorphous silica and largely crystalline hafnia", "design": {"dopant": "Ce", "codopant": "Dy", "share": 25}, "added_cations_1e14_per_cm2": {"Ce": 5.44, "Dy": 1.81}, "method": "Learned potentials made this structure. NEP89 quenched the two films, and PET-MAD relaxed them, and then, with every mass set to 25 u, melted the middle of the stack at 5000 K, held it at 3200 K for 4.5 ps, cooled it to 1400 K in 9 ps and then to 100 K, and relaxed it. r²SCAN in our DFT code at 500 eV (PAW, Γ point, dipole correction) then relaxed it for up to 12 steps, towards 0.12 eV/Å. Atoms tagged 0 stayed where the potentials put them, and those tagged 2 moved as one body. The undoped stacks' and crystalline oxides' values were calculated beforehand in our DFT code, with the same PAW files. A threshold shift is the vacuum step of a blank, which is the same stack with a layer of HfO₂, less this stack's. The learned potential is poor for open 4f shells, so it melted Y in place of Dy, and only the DFT relaxation tells the two apart. There Dy is trivalent, with its 4f electrons held in the core, so their levels are left out of the gap.", "check_against_measurements": "This method missed its check: for six elements, differences between mean shifts were 0.32 V off, where 0.25 was allowed and predicting no change gives 0.44. That supports a large change's direction, and not its size. The other quantities are unchecked. No measured shift was compared for Ce. Measured with Dy alone, in other stacks: about −0.25 V from a 1 nm cap, of which an unknown share reached the interface (Van Elshocht et al., Journal of Vacuum Science and Technology B 27, 209, 2009).", "limits": "There is no silicon channel, gate metal or fixed charge, and the layer was put at the interface by hand. The potentials have no explicit long-range electrostatics. PET-MAD's energies favour large dipoles more than r²SCAN's do, so it probably exaggerates differences between layers. The slab's free faces can set its gap. The melt's height is fixed by an assumed volume for each oxide, which the added thickness mostly repeats.", "note": "This is one small glass. Its step scatters from glass to glass by 0.6 to 1.2 V, depending on the layer, so only the mean of many is a prediction. A state's shares are as our DFT code divides it among the atoms, and another division would give other shares.", "caution": "Some of these results are doubtful; see the notes after them.", "zero_of_the_shifts": "The blank only adds HfO₂ to HfO₂, which should shift nothing, yet its vacuum step lies 0.26 ± 0.05 V from that of the stack with no layer, for an unknown cause. So the zero of these shifts is unsure by about that much, and those from the blank were mostly more negative than the measured ones.", "threshold_shift_of_all_cells_V": {"mean": -0.391, "standard_error": 0.057, "cells": 126, "mean_from_the_stack_with_no_layer": -0.13}, "r2SCAN": {"vacuum_step_hafnia_less_silica_eV": -0.819, "slab_gap_eV": 1.497, "highest_filled_state_shares": {"Si": 0.0, "O": 0.91, "Hf": 0.04, "Dy": 0.0, "Ce": 0.04}, "lowest_empty_state_shares": {"Si": 0.0, "O": 0.04, "Hf": 0.0, "Dy": 0.0, "Ce": 0.95}, "threshold_shift_V": -0.429, "largest_force_left_eV_per_angstrom": 0.068, "dopants": {"Ce": {"effective_coordination_number": 5.33, "oxygen_bond_angstrom": 2.253, "share_of_its_oxygens_on_Si": 0.3, "share_of_its_oxygens_on_Hf": 0.56}, "Dy": {"effective_coordination_number": 5.75, "oxygen_bond_angstrom": 2.285, "share_of_its_oxygens_on_Si": 0.45, "share_of_its_oxygens_on_Hf": 0.18}}, "Si_O_Si_bridges": 43, "oxygens_on_one_Si": 10, "O_O_bonds": 0}, "structure_from_the_learned_potentials": {"cell_angstrom": [10.5, 10.5, 29.0], "elements": "Si O O O O O O Si O Si O O Si O Si Si O O O O O O O Si O Si Si Si O Si O O Si O Si O O O Si Si O O O O O O Si Si O O O O O O Si Si O O O O O Si Si O O O O Si O Si O Si Hf O O Hf O O Hf Hf Hf O O Hf O O Hf O O O O O O Hf Hf O O Hf O O O O O O O O Hf O O Hf O O Hf Hf O O Hf O O O O O O Hf O Hf O O O Hf O O O Hf Hf Hf Hf O O O O O Hf Hf O O Dy O Ce Ce Dy O O O O O O O Ce O O Ce O Ce O Ce O", "tags": "11101010101011101001100101010110001111101001011000011100110100110100000121111222111222112121221211121112111222122122121122212111121221212121222211111111111111111111111", "positions_angstrom": [[4.076, 0.56, 15.691], [2.626, 10.282, 11.213], [1.849, 5.299, 11.61], [4.388, 4.452, 5.919], [2.664, 7.757, 11.58], [7.135, 4.186, 5.852], [1.321, 1.903, 11.466], [8.097, 5.47, 6.228], [9.25, 1.623, 10.442], [2.338, 1.19, 5.664], [6.578, 1.312, 9.662], [5.652, 2.505, 7.297], [4.867, 7.7, 9.434], [7.589, 6.202, 9.975], [0.215, 5.27, 11.908], [0.326, 8.301, 8.289], [8.298, 8.134, 11.512], [5.387, 7.601, 7.897], [7.51, 8.94, 6.83], [4.612, 9.932, 14.65], [6.428, 4.816, 13.949], [2.685, 3.723, 7.632], [7.8, 0.941, 7.421], [0.135, 2.499, 10.536], [9.202, 10.196, 5.275], [7.714, 2.223, 10.442], [0.176, 9.542, 5.606], [3.187, 6.224, 11.405], [9.549, 5.746, 5.527], [2.826, 1.38, 11.11], [10.125, 6.402, 10.914], [5.148, 8.707, 5.635], [6.307, 1.23, 8.068], [0.181, 9.492, 7.22], [2.548, 8.905, 10.436], [4.548, 4.651, 17.027], [9.37, 8.054, 9.042], [7.266, 2.529, 11.944], [7.398, 4.985, 8.93], [5.132, 10.328, 5.891], [7.54, 9.94, 15.794], [1.743, 5.409, 5.691], [5.978, 4.854, 8.133], [10.139, 3.839, 11.321], [0.517, 6.892, 7.498], [3.223, 1.825, 9.566], [5.424, 6.039, 13.536], [0.481, 6.482, 5.924], [0.49, 7.967, 5.139], [2.345, 2.781, 5.206], [3.814, 0.568, 5.346], [5.883, 8.289, 10.568], [1.245, 8.716, 9.518], [10.037, 5.286, 13.389], [2.765, 4.144, 6.061], [6.256, 7.944, 6.566], [7.755, 3.594, 9.605], [4.104, 6.332, 10.018], [8.501, 5.274, 7.803], [4.5, 1.972, 15.079], [6.557, 0.323, 5.229], [7.849, 10.387, 6.159], [6.764, 8.461, 11.936], [7.373, 1.755, 14.385], [1.267, 0.123, 5.034], [0.81, 2.682, 9.076], [5.297, 0.058, 7.517], [2.272, 2.344, 8.377], [1.971, 1.234, 7.247], [5.749, 4.013, 6.743], [7.004, 6.656, 5.948], [8.863, 7.205, 10.318], [10.044, 2.184, 23.531], [7.29, 3.973, 20.291], [9.813, 2.409, 17.977], [0.614, 5.726, 19.697], [9.94, 3.965, 20.058], [3.646, 3.933, 23.957], [2.204, 7.432, 22.436], [4.795, 5.681, 23.524], [3.237, 3.765, 18.481], [5.415, 7.397, 18.177], [4.616, 7.238, 20.387], [10.043, 5.684, 23.539], [6.044, 5.682, 21.939], [6.086, 0.431, 23.905], [0.509, 2.148, 19.811], [4.77, 4.219, 19.747], [8.895, 7.435, 23.966], [3.996, 1.84, 12.075], [8.898, 0.44, 23.965], [1.919, 0.512, 20.289], [8.896, 3.932, 23.961], [4.793, 9.179, 23.529], [3.003, 5.885, 16.196], [0.794, 9.177, 21.954], [7.22, 2.352, 18.224], [8.576, 3.978, 18.515], [10.003, 7.392, 19.765], [0.838, 3.935, 23.904], [7.262, 7.402, 20.36], [10.084, 2.18, 14.333], [9.946, 8.034, 16.802], [3.322, 9.18, 22.142], [6.207, 7.358, 13.016], [4.144, 9.57, 19.451], [6.388, 5.133, 16.152], [8.574, 2.185, 22.142], [0.838, 0.434, 23.904], [7.46, 7.434, 22.432], [3.293, 7.822, 16.74], [3.646, 7.432, 23.956], [10.045, 9.183, 23.541], [5.997, 5.862, 19.784], [8.573, 9.186, 22.155], [3.318, 5.682, 22.14], [3.047, 0.398, 18.432], [0.801, 2.183, 21.948], [1.97, 3.881, 20.156], [6.823, 0.458, 20.241], [0.792, 5.686, 21.952], [3.325, 2.181, 22.147], [6.087, 3.938, 23.904], [6.005, 2.36, 19.828], [3.647, 0.43, 23.96], [6.046, 8.957, 19.854], [10.069, 5.329, 17.911], [1.826, 2.104, 18.248], [1.739, 9.208, 18.315], [7.461, 0.435, 22.437], [1.938, 7.459, 20.322], [8.572, 5.685, 22.151], [6.086, 7.428, 23.9], [0.464, 9.074, 19.912], [7.458, 3.935, 22.432], [3.378, 7.712, 18.85], [4.793, 2.182, 23.536], [9.884, 0.298, 19.597], [6.047, 2.188, 21.954], [7.066, 5.28, 18.086], [0.837, 7.434, 23.914], [6.047, 9.178, 21.947], [2.208, 3.932, 22.431], [2.21, 0.431, 22.433], [3.726, 8.832, 9.343], [4.262, 1.965, 18.902], [8.971, 0.124, 14.291], [4.707, 0.045, 17.113], [9.626, 6.262, 15.882], [8.399, 0.422, 17.801], [8.442, 3.566, 13.646], [7.306, 6.875, 15.847], [4.21, 5.682, 12.537], [6.868, 9.905, 12.653], [10.121, 0.344, 16.299], [4.741, 6.315, 15.02], [2.444, 5.826, 18.336], [2.095, 3.978, 16.457], [1.18, 8.932, 15.876], [7.142, 9.287, 18.192], [1.292, 6.587, 15.416], [0.735, 2.32, 16.11], [8.281, 4.286, 15.931], [5.682, 1.264, 13.305], [0.09, 9.12, 14.225], [5.97, 8.633, 16.282], [2.475, 0.552, 16.175]]}, "structure_after_r2SCAN": {"cell_angstrom": [10.5, 10.5, 29.0], "elements": "Si O O O O O O Si O Si O O Si O Si Si O O O O O O O Si O Si Si Si O Si O O Si O Si O O O Si Si O O O O O O Si Si O O O O O O Si Si O O O O O Si Si O O O O Si O Si O Si Hf O O Hf O O Hf Hf Hf O O Hf O O Hf O O O O O O Hf Hf O O Hf O O O O O O O O Hf O O Hf O O Hf Hf O O Hf O O O O O O Hf O Hf O O O Hf O O O Hf Hf Hf Hf O O O O O Hf Hf O O Dy O Ce Ce Dy O O O O O O O Ce O O Ce O Ce O Ce O", "tags": "11101010101011101001100101010110001111101001011000011100110100110100000121111222111222112121221211121112111222122122121122212111121221212121222211111111111111111111111", "positions_angstrom": [[4.209, 0.583, 15.457], [2.624, 10.286, 11.233], [1.913, 5.265, 11.515], [4.388, 4.452, 5.919], [2.68, 7.747, 11.567], [7.135, 4.186, 5.852], [1.33, 1.909, 11.452], [8.097, 5.47, 6.228], [9.273, 1.584, 10.453], [2.338, 1.19, 5.664], [6.587, 1.275, 9.663], [5.652, 2.505, 7.297], [4.883, 7.745, 9.416], [7.63, 6.115, 10.011], [0.287, 5.272, 11.809], [0.326, 8.301, 8.289], [8.378, 8.07, 11.49], [5.387, 7.601, 7.897], [7.51, 8.94, 6.83], [4.693, 9.989, 14.365], [6.566, 4.874, 13.714], [2.685, 3.723, 7.632], [7.8, 0.941, 7.421], [0.147, 2.483, 10.518], [9.202, 10.196, 5.275], [7.747, 2.208, 10.369], [0.176, 9.542, 5.606], [3.224, 6.229, 11.34], [9.549, 5.746, 5.527], [2.834, 1.382, 11.104], [10.21, 6.372, 10.782], [5.148, 8.707, 5.635], [6.307, 1.23, 8.068], [0.181, 9.492, 7.22], [2.547, 8.917, 10.44], [4.668, 4.628, 16.772], [9.352, 8.047, 9.006], [7.273, 2.648, 11.821], [7.408, 4.946, 8.915], [5.132, 10.328, 5.891], [7.686, 9.939, 15.501], [1.743, 5.409, 5.691], [5.978, 4.854, 8.133], [10.149, 3.837, 11.286], [0.517, 6.892, 7.498], [3.222, 1.814, 9.555], [5.532, 6.079, 13.376], [0.481, 6.482, 5.924], [0.49, 7.967, 5.139], [2.345, 2.781, 5.206], [3.814, 0.568, 5.346], [5.976, 8.339, 10.467], [1.246, 8.714, 9.52], [10.133, 5.356, 13.289], [2.765, 4.144, 6.061], [6.256, 7.944, 6.566], [7.832, 3.506, 9.437], [4.132, 6.368, 9.967], [8.501, 5.274, 7.803], [4.686, 2.015, 14.939], [6.557, 0.323, 5.229], [7.849, 10.387, 6.159], [6.856, 8.517, 11.829], [7.526, 1.806, 14.226], [1.267, 0.123, 5.034], [0.804, 2.683, 9.059], [5.297, 0.058, 7.517], [2.272, 2.344, 8.377], [1.971, 1.234, 7.247], [5.749, 4.013, 6.743], [7.004, 6.656, 5.948], [8.901, 7.155, 10.27], [10.188, 2.195, 23.234], [7.443, 3.972, 19.994], [9.955, 2.414, 17.683], [0.767, 5.732, 19.422], [10.092, 3.961, 19.773], [3.79, 3.944, 23.66], [2.348, 7.442, 22.138], [4.939, 5.692, 23.226], [3.396, 3.76, 18.225], [5.54, 7.336, 17.841], [4.768, 7.258, 20.073], [10.186, 5.694, 23.242], [6.188, 5.693, 21.641], [6.23, 0.442, 23.608], [0.645, 2.149, 19.521], [4.926, 4.212, 19.467], [9.039, 7.445, 23.669], [3.991, 1.882, 12.056], [9.042, 0.451, 23.668], [2.063, 0.52, 19.992], [9.04, 3.943, 23.664], [4.937, 9.189, 23.232], [3.102, 5.881, 15.942], [0.938, 9.187, 21.657], [7.358, 2.355, 17.926], [8.726, 3.974, 18.237], [10.158, 7.402, 19.45], [0.981, 3.946, 23.606], [7.398, 7.418, 20.054], [10.2, 2.223, 14.058], [10.101, 8.097, 16.419], [3.466, 9.191, 21.844], [6.224, 7.467, 12.916], [4.291, 9.565, 19.143], [6.507, 5.147, 15.945], [8.717, 2.195, 21.844], [0.982, 0.444, 23.607], [7.603, 7.444, 22.135], [3.409, 7.842, 16.446], [3.79, 7.442, 23.659], [10.189, 9.193, 23.244], [6.141, 5.873, 19.502], [8.716, 9.196, 21.857], [3.462, 5.692, 21.843], [3.174, 0.402, 18.162], [0.945, 2.193, 21.651], [2.12, 3.9, 19.878], [6.975, 0.467, 19.938], [0.936, 5.697, 21.655], [3.469, 2.191, 21.85], [6.231, 3.949, 23.607], [6.151, 2.366, 19.54], [3.791, 0.44, 23.663], [6.185, 8.979, 19.574], [10.214, 5.333, 17.634], [1.97, 2.131, 17.965], [1.876, 9.221, 18.011], [7.604, 0.445, 22.14], [2.084, 7.468, 20.024], [8.715, 5.695, 21.854], [6.23, 7.439, 23.603], [0.613, 9.077, 19.618], [7.601, 3.945, 22.135], [3.512, 7.725, 18.55], [4.937, 2.192, 23.239], [10.031, 0.295, 19.262], [6.191, 2.199, 21.656], [7.232, 5.3, 17.821], [0.98, 7.444, 23.616], [6.191, 9.188, 21.65], [2.352, 3.942, 22.134], [2.354, 0.441, 22.136], [3.739, 8.872, 9.364], [4.412, 1.958, 18.621], [9.129, 0.174, 14.018], [4.845, 0.022, 16.846], [9.741, 6.271, 15.648], [8.52, 0.432, 17.483], [8.546, 3.607, 13.463], [7.458, 6.88, 15.597], [4.272, 5.692, 12.449], [7.018, 9.979, 12.477], [10.239, 0.377, 16.002], [4.901, 6.34, 14.87], [2.574, 5.829, 18.045], [2.185, 4.005, 16.135], [1.388, 8.94, 15.514], [7.26, 9.295, 17.887], [1.442, 6.634, 15.119], [0.869, 2.321, 15.834], [8.408, 4.301, 15.693], [5.803, 1.336, 13.149], [0.36, 9.312, 13.851], [6.094, 8.622, 15.998], [2.611, 0.578, 15.913]]}, "notes_on_the_results": {"known_limit": "Where our DFT code holds a lanthanide's 4f shell in the core, it uses pslibrary's PAW files with an added f projector. That projector was set by agreement with VASP, so a repeat in VASP isn't wholly independent. "}, "run_times": ["melt and quench of 2 cells with the learned potential PET-MAD, 64 runs (167 atoms): 2,269 to 6,037 s each on 4 vCPUs (AMD EPYC, Intel Xeon).", "r²SCAN relaxation in our DFT code, 127 runs (167 atoms): 453 to 4,989 s each on 16 vCPUs (AMD EPYC, Intel Xeon).", "HSE06 single point in our DFT code, 4 runs (167 atoms): 740 to 1,771 s each on 16 vCPUs (Intel Xeon).", "r²SCAN relaxation in our DFT code, with no result as it passed its time limit: 21,604 s on 16 vCPUs (Intel Xeon)."]}